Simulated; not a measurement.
{"formula": "LaPdCuP2", "space_group": "I-4m2", "property": "relaxed structure and formation energy", "method": {"name": "r²SCAN", "program": "dft", "known_error": "On compounds other than oxides and halides in our tests, it missed measured formation enthalpies by 0.06 eV per atom and volumes by 1.6% on average. Its competing phases and elements may have used any of our builds. Put on one zero, their energies agreed within 0.13 meV per atom in nine of ten, but about one magnetic run in fifty ended in another state."}, "notes": ["A learned potential took the relaxation's first steps, and DFT finished it. No distortion of lower symmetry was looked for, except any that an order of spins or orbitals brings, so the crystal may be unstable against one.", "The hull is built from a list of measured and predicted phases of these elements, in the same method. Most of those were relaxed by a learned potential and then loosely by DFT, which in a few left the potential's cell as it was.", "In our tests the cohesive energies of 22 transition metals missed by 0.4 eV per atom on average, and a compound carries its elements' errors in proportion.", "The states at the Fermi level are averaged over about 0.1 eV.", "Our list of phases has no other structure of this formula, so none was compared."], "structure": {"cell": {"a": 4.152, "c": 9.921}, "sites": [["La", "2a", 0, 0, 0], ["Pd", "2c", 0, 0.5, 0.25], ["Cu", "2d", 0, 0.5, 0.75], ["P", "4e", 0, 0, 0.3833]], "relaxed_in": "r²SCAN", "before_relaxation": {"source": "a calculated one from the Alexandria database", "space_group": "I-4m2", "cell": {"a": 4.127, "c": 10.165}, "sites": [["La", "2a", 0, 0, 0], ["Pd", "2c", 0, 0.5, 0.25], ["Cu", "2d", 0, 0.5, 0.75], ["P", "4e", 0, 0, 0.3843]]}}, "values": {"formation_energy_eV_per_atom": -0.929, "energy_above_hull_meV_per_atom": 42, "cohesive_energy_eV_per_atom": 4.67, "band_gap_eV": 0.0, "states_at_fermi_level_per_eV_per_atom": 0.33, "unenhanced_sommerfeld_coefficient_mJ_per_K2_per_mol_of_atoms": 0.77, "density_g_per_cm3": 7.2, "volume_Å3_per_atom": 17.11, "magnetic_order": "none", "dimensions_of_bonding": 3, "is_polar": false, "nearest_neighbours_Å": {"P–P": 2.32, "Cu–P": 2.46, "Pd–P": 2.46, "La–P": 3.16}, "neighbours": {"La": "8 P at 3.16 Å, 4 Pd at 3.23 Å and 4 Cu at 3.23 Å [2 more P at 3.80 Å]", "Pd": "4 P at 2.46 Å, 4 Cu at 2.94 Å and 4 La at 3.23 Å [PdP₄ tetrahedron, angles 107 to 115°]", "Cu": "4 P at 2.46 Å, 4 Pd at 2.94 Å and 4 La at 3.23 Å [CuP₄ tetrahedron, angles 107 to 115°]", "P": "1 P at 2.32 Å, 2 Pd at 2.46 Å, 2 Cu at 2.46 Å and 4 La at 3.16 Å"}, "lowest_mixture_of_other_formulas": [{"formula": "LaCu2P2", "space_group": "I4/mmm", "share_of_atoms": 0.444, "formation_energy_eV_per_atom": -0.835, "structure_is_from": "Alexandria"}, {"formula": "La2Pd4P3", "space_group": "I-4m2", "share_of_atoms": 0.4, "formation_energy_eV_per_atom": -1.188, "structure_is_by_analogy": true}, {"formula": "LaCuP2", "space_group": "Pnma", "share_of_atoms": 0.089, "formation_energy_eV_per_atom": -1.028, "structure_is_by_analogy": true}, {"formula": "PdP2", "space_group": "C2/c", "share_of_atoms": 0.067, "formation_energy_eV_per_atom": -0.497, "structure_is_from": "the Materials Project"}], "energy_above_that_mixture_meV_per_atom": 42}, "notes_on_the_results": {"notes": ["Through its 8 P, La shares faces with 4 La, edges with 4 La, 4 Pd and 4 Cu, and corners with 8 Pd and 8 Cu. Through its 4 P, Pd shares edges with 4 La and 4 Cu, and corners with 8 La and 4 Pd (Pd–P–Pd 115°). Through its 4 P, Cu shares edges with 4 La and 4 Pd, and corners with 8 La and 4 Cu (Cu–P–Cu 115°).", "The formation energy is relative to double hcp La, fcc Pd (ferromagnetic in r²SCAN, unlike the real metal; the moments lower that metal by about 10 meV per Pd atom), fcc Cu and black P (measured enthalpies usually start from red P or else from white P, which lies higher).", "No lower state came from starting with parallel or opposed spins."]}, "run_times": {"relaxation_and_ground_state": ["The learned potential PET-MAD, first guess at the structure, which DFT may not use (5 atoms): 12 s on 4 vCPUs (AMD EPYC).", "r²SCAN single point, 11 runs: from 6 s (5 atoms, 400 k-points, light settings) to 30 s (10 atoms, 216 k-points, spin-polarised, light settings) on 4 vCPUs (AMD EPYC), summing to 2.1 min.", "r²SCAN single point (10 atoms, 256 k-points, spin-polarised, light settings): 12 s on 16 vCPUs (AMD EPYC).", "r²SCAN relaxation, 2 runs (5 atoms): 19 s (512 k-points, 7 steps) and 21 s (1,125 k-points, 5 steps) on 4 vCPUs (AMD EPYC).", "r²SCAN single point with band energies (5 atoms, 512 k-points, bands at 284 k-points): 18 s on 4 vCPUs (AMD EPYC).", "Together these used 16 vCPU-minutes."]}}